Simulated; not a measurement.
{"formula": "La6RuAu2O", "space_group": "P2_1/c", "property": "electric field gradients and quadrupole couplings", "method": {"name": "r²SCAN", "program": "dft", "known_error": "These runs use's own PAW data, which differ from the ground state's."}, "notes": ["The gradients are for atoms at rest. Vzz is the tensor's principal value of largest size. A coupling is the size of eQVzz/h, for the isotope's tabulated quadrupole moment Q (Stone, IAEA, INDC(NDS)-0833, 2021). A site's number counts its element's sites in the structure's order.", "Spin–orbit coupling is left out, which can move the gradients at and beside Au. In our tests it moved some heavy elements' by next to nothing, and Bi's in Bi₂Se₃ by over half."], "caution": "Some of these results are doubtful; see the notes after them.", "structure": {"cell": {"a": 6.982, "b": 7.571, "c": 12.487, "beta": 122.59}, "sites": [["La", "4e", 0.1327, 0.0275, 0.257], ["La", "4e", 0.2523, 0.683, 0.0612], ["La", "4e", 0.3781, 0.2019, 0.056], ["Ru", "2a", 0, 0, 0], ["Au", "4e", 0.3109, 0.0944, 0.7629], ["O", "2d", 0.5, 0, 0.5]], "relaxed_in": "r²SCAN", "starting_structure": "a calculated one from the Alexandria database"}, "values": {"sites": {"La1": {"Vzz_1e21_V_per_m2": 8.24, "asymmetry": 0.82, "isotope": "139La", "quadrupole_coupling_size_MHz": 41.0, "highest_NQR_line_MHz": 8.17}, "La2": {"Vzz_1e21_V_per_m2": -7.12, "asymmetry": 0.31, "isotope": "139La", "quadrupole_coupling_size_MHz": 35.5, "highest_NQR_line_MHz": 7.53}, "La3": {"Vzz_1e21_V_per_m2": 9.82, "asymmetry": 0.91, "isotope": "139La", "quadrupole_coupling_size_MHz": 48.9, "highest_NQR_line_MHz": 9.55}, "Ru": {"Vzz_1e21_V_per_m2": -1.59, "asymmetry": 0.79, "isotope": "101Ru", "quadrupole_coupling_size_MHz": 17.7, "highest_NQR_line_MHz": 4.86}, "Au": {"Vzz_1e21_V_per_m2": -15.5, "asymmetry": 0.74, "Vzz_axis": "at 80° to its shortest bond (to La)", "isotope": "197Au", "quadrupole_coupling_size_MHz": 205, "highest_NQR_line_MHz": 112}, "O": {"Vzz_1e21_V_per_m2": 0.76, "asymmetry": 0.09, "isotope": "17O", "quadrupole_coupling_size_MHz": 0.47, "highest_NQR_line_MHz": 0.141}}}, "ground_state": {"method": "r²SCAN", "program": "dft", "energy_above_hull_meV_per_atom": 76, "magnetic_order": "none"}, "notes_on_the_results": {"notes": ["By Löwdin's projections in the DFT code, Au's d orbitals hold 9.54 electrons, and dxy + dx²−y² − (dxz + dyz)/2 − dz² is 0.00, with z along the axis of Vzz. These counts move charge from anions to cations, so they compare only between sites with like neighbours, and to about 0.03 electron. A positive imbalance makes Vzz more positive, but uneven p orbitals, which aren't counted, often outweigh it.", "The gradient at Au is less sure than the known error says. Those of linear gold(I) were 11 to 38% too small, and those of square-planar gold(III) up to 1.9 mm/s off, most of all where the measured one is near zero.", "At La1, La2, La3, Ru and O, a coarser mesh of k-points may change the gradient by up to a quarter, or by 0.04 × 10²¹ V/m² where it is small.", "Where the asymmetry is near 1, Vzz's sign and axis say little."]}, "run_times": {"this_property": ["r²SCAN single point with electric field gradients (20 atoms, 350 k-points): 54 s on 16 vCPUs (Intel Xeon).", "r²SCAN single point with electric field gradients on a coarser k-mesh as a check (20 atoms, 168 k-points): 4.3 min on 4 vCPUs (Intel Xeon).", "r²SCAN single point (20 atoms, 168 k-points): 54 s on 16 vCPUs (Intel Xeon).", "Together these used 46 vCPU-minutes."]}}